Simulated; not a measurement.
{"formula": "NiCO3", "space_group": "R-3c", "property": "relaxed structure and ground state", "method": {"name": "rev-vdW-DF2", "program": "VASP 6.6.1", "in_general": "The crystal is relaxed with density functional theory in VASP, a plane-wave PAW code, using rev-vdW-DF2, a nonlocal van der Waals functional, with spin. DFT starts from a learned potential's guess (PET-MAD or PET-OMat) where that lies near the starting structure, and from the starting structure too where the guess goes far. A few collinear magnetic orders are tried wherever a moment survives, and the relaxation keeps the starting symmetry unless such an order lowers it. All this is at 0 K, for perfectly ordered crystals, without zero-point energy, spin–orbit coupling or a Hubbard U. VASP gives the energies, forces and stresses, and our own optimiser moves the atoms and the cell, with the stress corrected for the finite cutoff.", "caveats": ["This functional's exchange is a GGA's, which makes a magnetic insulator's gap far too narrow, or closes it. In our test rev-vdW-DF2 gave NiCl₂ 1.0 eV, where HSE06 gave 4.2."]}, "notes": ["This functional's exchange is a GGA's, which makes a magnetic insulator's gap far too narrow, or closes it. In our test rev-vdW-DF2 gave NiCl₂ 1.0 eV, where HSE06 gave 4.2."], "values": {"volume_Å3_per_atom": 8.96, "density_g_per_cm3": 4.4, "formation_energy_eV_per_atom": -1.209, "band_gap_eV": 1.54, "least_direct_gap_eV": 1.58, "magnetic_order": "antiferromagnetic", "net_spin_moment_μB_per_formula_unit": 0.0, "largest_atomic_spin_moment_μB": 1.53}, "structure": {"cell": {"a": 4.61, "c": 14.612}, "sites": [["Ni", "6b", 0, 0, 0], ["C", "6a", 0, 0, 0.25], ["O", "18e", 0.2808, 0, 0.25]], "relaxed_in": "rev-vdW-DF2", "starting_structure": "a measured one from the Crystallography Open Database", "before_relaxation": {"space_group": "R-3c", "cell": {"a": 4.612, "c": 14.735}, "sites": [["Ni", "6b", 0, 0, 0], ["C", "6a", 0, 0, 0.25], ["O", "18e", 0.2799, 0, 0.25]]}}, "measured": ["Measured at an unlisted temperature: a = 4.612 Å and c = 14.735 Å (Pertlik, Acta Crystallographica C, 1986; COD 9007712). The relaxed volume is 0.9% smaller. In the measured cell, the relaxed fractional coordinates put every atom within 0.01 Å of its measured place."], "notes_on_the_results": {"notes": ["Relaxed NiCO₃: space group R-3c, 10 atoms in the primitive cell, 8.96 Å³ per atom, 4.40 g/cm³", "Neighbours: Ni has 6 O at 2.07 Å [NiO₆ octahedron]. C has 3 O at 1.29 Å. O has 1 C at 1.29 Å and 2 Ni at 2.07 Å. The shortest Ni–Ni distance is 3.61 Å.", "Formation energy: −1.209 eV per atom, from ferromagnetic fcc Ni (space group Fm-3m), graphite (space group P6_3/mmc) and O₂ molecules.", "Magnetism: antiferromagnetic, with no net moment. Spins are opposed in all of the Ni–Ni pairs at 3.61 Å and in none at 4.61 Å. The spins form alternating (001) layers, 2.4 Å apart. The moments within atomic spheres, whose radii are about 0.4 of each atom's shortest bond and so grow with it, are Ni ±1.53 μB.", "This is the lowest state found from seven collinear starts. On the structure relaxed from parallel spins, rougher runs with fewer k-points give the states these energies in meV per Ni, by the share of Ni–Ni pairs that are opposed: this order (all at 3.61 Å and none at 4.61 Å), −32; 2/3 at 3.61 Å and 2/3 at 4.61 Å, −19.5; half at 3.61 Å and none at 4.61 Å, −15.8; half at 3.61 Å and 2/3 at 4.61 Å, −12.2; parallel, 0. With each relaxed and with the full k-points, this state lies 32 meV per Ni below parallel spins. The list leaves out further states, from −5.3 up.", "Band gap (rev-vdW-DF2): 1.54 eV, indirect, from a point near k = (0.23, 0.14, 0.98) to a point near k = (0.07, 0.33, 0.33). The least direct gap is 1.58 eV, at a point near k = (0.27, 0.13, 0.67). Here k is in the reciprocal axes of the conventional cell."]}, "run_times": {"this_calculation": ["VASP, rev-vdW-DF2 single point, 6 runs (10 atoms): from 22 s (4×4×4 k-mesh, light settings) to 1.7 min (245 k-points, spin-polarised) on 16 vCPUs, summing to 5.5 min.", "VASP, rev-vdW-DF2 single point, 4 runs (20 atoms, 32 k-points, spin-polarised, light settings): 66 to 79 s each on 32 vCPUs, summing to 5.0 min.", "The learned potential PET-OMat, finite-difference Hessian to precondition DFT's relaxation, 2 runs (10 atoms): 9 to 11 s each on 4 vCPUs (AMD EPYC).", "VASP, rev-vdW-DF2 relaxation, 2 runs (10 atoms, spin-polarised): 1.8 min (4×4×4 k-mesh, 3 steps) and 3.1 min (100 k-points, 5 steps) on 16 vCPUs (Intel Xeon).", "VASP, rev-vdW-DF2 single point with band energies (10 atoms, 245 k-points, bands at 372 k-points, spin-polarised): 5.7 min on 16 vCPUs (AMD EPYC).", "Together these used 7.0 vCPU-hours."]}}